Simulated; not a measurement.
{"formula": "Zr2VIr3", "space_group": "P6_3/mmc", "property": "electric field gradients and quadrupole couplings", "method": {"name": "r²SCAN", "program": "dft", "known_error": "These runs use's own PAW data, which differ from the ground state's."}, "notes": ["The gradients are for atoms at rest. Vzz is the tensor's principal value of largest size. A coupling is the size of eQVzz/h, for the isotope's tabulated quadrupole moment Q (Stone, IAEA, INDC(NDS)-0833, 2021).", "Spin–orbit coupling is left out, which can move the gradients at and beside Ir. In our tests it moved some heavy elements' by next to nothing, and Bi's in Bi₂Se₃ by over half."], "caution": "Some of these results are doubtful; see the notes after them.", "values": {"sites": {"Zr": {"Vzz_1e21_V_per_m2": 1.82, "asymmetry": 0.0, "isotope": "91Zr", "quadrupole_coupling_size_MHz": 7.74, "highest_NQR_line_MHz": 2.32}, "V": {"Vzz_1e21_V_per_m2": -4.47, "asymmetry": 0.0, "isotope": "51V", "quadrupole_coupling_size_MHz": 5.62, "highest_NQR_line_MHz": 1.2}, "Ir": {"Vzz_1e21_V_per_m2": -17.4, "asymmetry": 0.22, "Vzz_axis": "at right angles to c", "isotope": "191Ir", "quadrupole_coupling_size_MHz": 344, "highest_NQR_line_MHz": 173}}}, "structure": {"cell": {"a": 5.359, "c": 7.981}, "sites": [["Zr", "4f", "1/3", "2/3", 0.0586], ["V", "2a", 0, 0, 0], ["Ir", "6h", 0.8312, 0.6624, 0.25]], "relaxed_in": "r²SCAN", "starting_structure": "a guess, made by putting other elements into another crystal's structure, and relaxing or resizing it with learned potentials"}, "ground_state": {"method": "r²SCAN", "program": "dft", "energy_above_hull_meV_per_atom": 0, "magnetic_order": "none"}, "notes_on_the_results": {"notes": ["By Löwdin's projections in the DFT code, Ir's d orbitals hold 7.93 electrons, and dxy + dx²−y² − (dxz + dyz)/2 − dz² is +0.11, with z along the axis of Vzz. These counts move charge from anions to cations, so they compare only between sites with like neighbours, and to about 0.03 electron. A positive imbalance makes Vzz more positive, but uneven p orbitals, which aren't counted, often outweigh it.", "The gradient at Ir is less sure than the known error says.", "At Zr and V, a coarser mesh of k-points may change the gradient by up to a quarter, or by 0.04 × 10²¹ V/m² where it is small."]}, "run_times": {"this_property": ["r²SCAN single point with electric field gradients (12 atoms, 1,152 k-points): 53 s on 4 vCPUs (Intel Xeon).", "r²SCAN single point with electric field gradients on a coarser k-mesh as a check (12 atoms, 567 k-points): 25 s on 4 vCPUs (Intel Xeon).", "r²SCAN single point (12 atoms, 567 k-points): 45 s on 4 vCPUs (Intel Xeon).", "Together these used 8.2 vCPU-minutes."]}}